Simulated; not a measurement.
{"formula": "Sc8GaSn2", "space_group": "C2/m", "property": "electric field gradients and quadrupole couplings", "method": {"name": "r²SCAN", "program": "dft", "known_error": "In our tests on 74 crystals, none a known magnet or with a U, 83 quadrupole couplings lay typically 10% from the measured ones, but small ones can be far off, and in four salts with nearly degenerate d orbitals Fe's Mössbauer splittings were mostly 1.6 to 3 times too large."}, "notes": ["The gradients are for atoms at rest. Vzz is the tensor's principal value of largest size. A coupling is the size of eQVzz/h, for the isotope's tabulated quadrupole moment Q (Stone, IAEA, INDC(NDS)-0833, 2021). A site's number counts its element's sites in the structure's order.", "Spin–orbit coupling is left out, which can move the gradients at and beside Sn. In our tests it moved some heavy elements' by next to nothing, and Bi's in Bi₂Se₃ by over half.", "The gradients are those of the magnetic state, whose order, uneven filling of the orbitals or slight distortion can give a site a gradient or an asymmetry that the structure's symmetry forbids. Where it makes a site's atoms differ, the largest is given. An NQR line leaves out the hyperfine field of that order, which would split it."], "caution": "Some of these results are doubtful; see the notes after them.", "structure": {"cell": {"a": 18.086, "b": 4.751, "c": 6.188, "beta": 106.07}, "sites": [["Sc", "4i", 0.089, 0, 0.4668], ["Sc", "4i", 0.1518, 0, 0.0069], ["Sc", "4i", 0.2792, 0, 0.6775], ["Sc", "4i", 0.4817, 0, 0.2243], ["Ga", "2a", 0, 0, 0], ["Sn", "4i", 0.3227, 0, 0.2503]], "relaxed_in": "r²SCAN", "starting_structure": "a calculated one from the Alexandria database"}, "values": {"sites": {"Sc1": {"Vzz_1e21_V_per_m2": 2.39, "asymmetry": 0.39, "isotope": "45Sc", "quadrupole_coupling_size_MHz": 12.7, "highest_NQR_line_MHz": 2.68}, "Sc2": {"Vzz_1e21_V_per_m2": 1.96, "asymmetry": 0.53, "isotope": "45Sc", "quadrupole_coupling_size_MHz": 10.4, "highest_NQR_line_MHz": 2.17}, "Sc3": {"Vzz_1e21_V_per_m2": -1.47, "asymmetry": 0.64, "isotope": "45Sc", "quadrupole_coupling_size_MHz": 7.79, "highest_NQR_line_MHz": 1.6}, "Sc4": {"Vzz_1e21_V_per_m2": 2.29, "asymmetry": 0.47, "isotope": "45Sc", "quadrupole_coupling_size_MHz": 12.2, "highest_NQR_line_MHz": 2.55}, "Ga": {"Vzz_1e21_V_per_m2": 4.09, "asymmetry": 0.16, "Vzz_axis": "at 45° to its shortest bond (to Sc)", "isotope": "69Ga", "quadrupole_coupling_size_MHz": 16.9, "highest_NQR_line_MHz": 8.48}, "Sn": {"Vzz_1e21_V_per_m2": 8.85, "asymmetry": 0.26}}}, "ground_state": {"method": "r²SCAN", "program": "dft", "energy_above_hull_meV_per_atom": 115, "magnetic_order": "ferromagnetic", "kind_of_order_is_decided_in_this_method": false}, "notes_on_the_results": {"notes": ["By Löwdin's projections, Ga's p orbital along the axis of Vzz holds 0.99 electrons, and the two across it 1.06 each on average. These counts move charge from anions to cations, so they compare only between sites with like neighbours, and to about 0.03 electron. In our tests an imbalance of under 0.2 electron followed the gradient poorly.", "At Sc1, Sc2, Sc3, Sc4 and Sn, a coarser mesh of k-points may change the gradient by up to a quarter, or by 0.04 × 10²¹ V/m² where it is small.", "The remaining notes are on the crystal's structure and ground state.", "The magnetic order is undecided, since the lowest states are too close to rank with confidence. DFT often gives a metal weak moments that the real one lacks, so this one's may not be real."]}, "run_times": {"this_property": ["r²SCAN single point with electric field gradients, 2 runs (11 atoms, spin-polarised): 37 s (405 k-points) and 70 s (768 k-points) on 16 vCPUs (AMD EPYC).", "r²SCAN single point (11 atoms, 576 k-points, spin-polarised): 76 s on 16 vCPUs (AMD EPYC).", "Together these used 49 vCPU-minutes."]}}